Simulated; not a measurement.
{"material": "amorphous SiO₂/largely crystalline HfO₂ with an oxide layer of 75% Zr and 25% Ca", "family": "dipole layers between amorphous silica and largely crystalline hafnia", "design": {"dopant": "Zr", "codopant": "Ca", "share": 25}, "added_cations_1e14_per_cm2": {"Ca": 1.81, "Zr": 5.44}, "method": "Learned potentials made this structure. NEP89 quenched the two films, and PET-MAD relaxed them, and then, with every mass set to 25 u, melted the middle of the stack at 5000 K, held it at 3200 K for 4.5 ps, cooled it to 1400 K in 9 ps and then to 100 K, and relaxed it. r²SCAN at 500 eV (PAW, Γ point, dipole correction) then relaxed it for up to 12 steps, towards 0.12 eV/Å. Atoms tagged 0 stayed where the potentials put them, and those tagged 2 moved as one body. The undoped stacks' and crystalline oxides' values were calculated beforehand in the DFT code, with the same PAW files. A threshold shift is the vacuum step of a blank, which is the same stack with a layer of HfO₂, less this stack's.", "check_against_measurements": "This method missed its check: for six elements, differences between mean shifts were 0.32 V off, where 0.25 was allowed and predicting no change gives 0.44. That supports a large change's direction, and not its size. The other quantities are unchecked. No measured shift was compared for Ca. No measured shift was compared for Zr.", "limits": "There is no silicon channel, gate metal or fixed charge, and the layer was put at the interface by hand. The potentials have no explicit long-range electrostatics. PET-MAD's energies favour large dipoles more than r²SCAN's do, so it probably exaggerates differences between layers. The slab's free faces can set its gap. The melt's height is fixed by an assumed volume for each oxide, which the added thickness mostly repeats.", "note": "This is one small glass. Its step scatters from glass to glass by 0.6 to 1.2 V, depending on the layer, so only the mean of many is a prediction. A state's shares are as the DFT code divides it among the atoms, and another division would give other shares.", "zero_of_the_shifts": "The blank only adds HfO₂ to HfO₂, which should shift nothing, yet its vacuum step lies 0.26 ± 0.05 V from that of the stack with no layer, for an unknown cause. So the zero of these shifts is unsure by about that much, and those from the blank were mostly more negative than the measured ones.", "threshold_shift_of_all_cells_V": {"mean": -0.308, "standard_error": 0.065, "cells": 126, "mean_from_the_stack_with_no_layer": -0.053}, "r2SCAN": {"vacuum_step_hafnia_less_silica_eV": -1.553, "slab_gap_eV": 4.108, "highest_filled_state_shares": {"Si": 0.0, "O": 0.95, "Hf": 0.02, "Zr": 0.02, "Ca": 0.01}, "lowest_empty_state_shares": {"Si": 0.0, "O": 0.39, "Hf": 0.61, "Zr": 0.0, "Ca": 0.0}, "threshold_shift_V": -0.364, "largest_force_left_eV_per_angstrom": 0.056, "dopants": {"Ca": {"effective_coordination_number": 5.45, "oxygen_bond_angstrom": 2.409, "share_of_its_oxygens_on_Si": 0.17, "share_of_its_oxygens_on_Hf": 0.5}, "Zr": {"effective_coordination_number": 5.06, "oxygen_bond_angstrom": 2.068, "share_of_its_oxygens_on_Si": 0.32, "share_of_its_oxygens_on_Hf": 0.52}}, "Si_O_Si_bridges": 43, "oxygens_on_one_Si": 9, "O_O_bonds": 0}, "structure_from_the_learned_potentials": {"cell_angstrom": [10.5, 10.5, 29.0], "elements": "Si Si O O Si O Si O O O O O Si O O O Si O O O O Si O O Si O O O O O Si O O O O O O Si O O Si O O O Si O O O O O O Si O Si O O O Si O Si Si O Si Si Si Si Si O Si O Si O O O O Hf O Hf O O Hf O O Hf Hf Hf O Hf Hf O Hf O O O O O O O O Hf Hf O O O Hf Hf O Hf O O O O O Hf O O Hf Hf O O O Hf O O O O O Hf O O O Hf Hf O O O O Hf Hf Hf O O O O O O O O O O O Zr Ca O Zr Zr O O Zr O O O Zr Zr O Ca", "tags": "1110110010101001010011110011100110001110111001110010000001111010000001102221222211111211211112222121222122122211211222111121112111222122112121211111111111111111111111", "positions_angstrom": [[0.499, 4.285, 11.768], [8.502, 2.129, 10.704], [9.745, 7.764, 9.928], [8.092, 8.083, 7.796], [0.223, 2.819, 9.146], [6.116, 6.587, 13.635], [3.524, 4.917, 7.821], [3.116, 3.634, 6.877], [1.361, 9.625, 9.878], [4.098, 6.416, 5.33], [3.972, 3.428, 11.363], [0.769, 2.7, 5.9], [0.386, 8.61, 10.761], [2.774, 8.664, 6.3], [2.64, 6.227, 7.462], [7.631, 1.269, 9.686], [5.498, 5.743, 5.962], [0.618, 4.061, 10.172], [1.29, 6.825, 5.374], [4.812, 10.078, 5.894], [3.681, 8.658, 10.579], [4.26, 4.872, 10.662], [0.896, 3.272, 12.887], [3.393, 0.806, 10.682], [6.309, 0.128, 6.088], [5.06, 5.32, 7.468], [3.58, 8.204, 13.22], [3.728, 6.146, 11.498], [3.321, 4.696, 9.365], [6.863, 2.955, 7.531], [2.055, 2.389, 6.857], [5.231, 2.111, 9.384], [1.484, 7.678, 11.581], [10.346, 6.828, 7.715], [1.585, 2.335, 8.415], [8.13, 5.674, 8.809], [8.689, 10.194, 14.161], [6.74, 2.365, 12.966], [5.607, 1.656, 12.02], [6.619, 6.899, 5.906], [10.122, 9.896, 13.429], [10.034, 1.832, 10.245], [7.693, 5.96, 11.589], [3.594, 10.123, 8.329], [2.75, 7.057, 6.069], [8.164, 3.687, 10.406], [5.809, 4.991, 10.17], [6.534, 1.734, 14.446], [6.418, 1.572, 5.329], [9.166, 7.465, 5.474], [9.982, 9.392, 11.87], [3.431, 10.082, 6.722], [10.021, 4.987, 5.963], [7.791, 7.989, 6.188], [2.642, 0.963, 6.359], [6.151, 4.342, 5.354], [6.517, 0.387, 7.673], [3.14, 7.665, 11.778], [10.366, 5.646, 12.146], [2.991, 9.94, 9.848], [4.521, 1.969, 10.851], [9.66, 3.036, 7.884], [7.427, 5.117, 10.228], [9.029, 7.041, 8.635], [10.364, 6.546, 6.104], [6.956, 3.012, 5.898], [6.589, 1.735, 8.558], [8.534, 3.008, 5.502], [9.867, 3.431, 6.309], [8.164, 1.896, 12.261], [7.223, 5.556, 13.126], [7.341, 9.453, 5.635], [6.003, 7.283, 23.665], [8.396, 9.032, 21.658], [3.196, 0.282, 23.613], [8.342, 1.022, 15.598], [5.674, 2.033, 21.854], [9.813, 0.279, 22.143], [6.003, 0.283, 23.666], [3.146, 9.034, 21.656], [0.154, 7.265, 17.948], [9.589, 3.748, 20.04], [9.454, 9.102, 17.956], [3.039, 2.013, 19.483], [0.452, 3.706, 18.288], [7.147, 9.032, 23.243], [1.57, 7.31, 19.636], [8.322, 2.033, 19.603], [4.561, 7.283, 22.139], [4.127, 5.543, 17.91], [2.781, 8.933, 19.51], [1.83, 3.762, 19.787], [0.607, 0.657, 13.496], [5.674, 5.532, 21.853], [3.145, 2.034, 21.656], [0.754, 0.28, 23.669], [3.145, 5.536, 21.656], [8.544, 5.585, 14.137], [8.444, 3.784, 23.617], [8.139, 5.332, 19.541], [1.899, 5.53, 23.244], [6.003, 3.784, 23.667], [0.424, 9.031, 21.856], [2.738, 1.717, 15.193], [7.148, 5.532, 23.244], [1.899, 2.03, 23.244], [7.12, 0.436, 19.679], [7.148, 2.032, 23.244], [0.753, 3.781, 23.671], [3.194, 3.783, 23.612], [9.393, 5.243, 17.992], [4.177, 7.276, 19.95], [8.395, 2.034, 21.659], [5.227, 7.369, 17.752], [9.456, 2.054, 17.985], [3.195, 7.283, 23.615], [9.811, 7.28, 22.144], [4.562, 3.784, 22.139], [4.352, 0.335, 20.049], [6.538, 8.668, 18.8], [6.676, 3.992, 13.026], [2.867, 5.576, 19.537], [0.423, 5.531, 21.857], [3.849, 7.345, 15.981], [1.433, 8.964, 17.625], [9.221, 7.219, 19.802], [0.423, 2.031, 21.859], [5.599, 0.022, 18.427], [4.332, 3.756, 19.858], [1.822, 0.21, 19.622], [0.755, 7.28, 23.668], [1.9, 9.029, 23.243], [9.811, 3.78, 22.144], [1.483, 5.53, 17.943], [8.444, 7.283, 23.618], [8.445, 0.281, 23.616], [9.079, 2.72, 14.942], [8.292, 9.127, 19.555], [4.563, 0.284, 22.141], [0.348, 0.285, 18.115], [5.674, 9.034, 21.853], [9.648, 0.276, 19.968], [8.395, 5.535, 21.659], [10.147, 6.639, 16.054], [4.49, 1.761, 17.888], [0.47, 3.799, 16.188], [10.45, 0.674, 16.093], [1.75, 5.922, 14.26], [6.525, 5.924, 18.584], [4.566, 10.078, 15.211], [1.601, 2.017, 17.98], [4.715, 1.595, 15.694], [2.334, 9.398, 15.34], [6.727, 0.79, 16.863], [0.114, 6.685, 13.982], [0.816, 2.187, 14.772], [7.044, 3.525, 19.381], [6.374, 7.846, 16.247], [5.56, 4.031, 17.902], [4.131, 9.148, 18.009], [0.414, 8.682, 14.197], [4.668, 3.618, 16.102], [5.149, 8.082, 14.7], [8.947, 4.61, 15.938], [7.261, 4.085, 16.704], [2.869, 5.184, 15.975]]}, "structure_after_r2SCAN": {"cell_angstrom": [10.5, 10.5, 29.0], "elements": "Si Si O O Si O Si O O O O O Si O O O Si O O O O Si O O Si O O O O O Si O O O O O O Si O O Si O O O Si O O O O O O Si O Si O O O Si O Si Si O Si Si Si Si Si O Si O Si O O O O Hf O Hf O O Hf O O Hf Hf Hf O Hf Hf O Hf O O O O O O O O Hf Hf O O O Hf Hf O Hf O O O O O Hf O O Hf Hf O O O Hf O O O O O Hf O O O Hf Hf O O O O Hf Hf Hf O O O O O O O O O O O Zr Ca O Zr Zr O O Zr O O O Zr Zr O Ca", "tags": "1110110010101001010011110011100110001110111001110010000001111010000001102221222211111211211112222121222122122211211222111121112111222122112121211111111111111111111111", "positions_angstrom": [[0.65, 4.247, 11.68], [8.544, 2.058, 10.628], [9.771, 7.719, 9.91], [8.092, 8.083, 7.796], [0.226, 2.805, 9.115], [6.155, 6.404, 13.415], [3.524, 4.917, 7.821], [3.116, 3.634, 6.877], [1.376, 9.601, 9.875], [4.098, 6.416, 5.33], [4.012, 3.386, 11.373], [0.769, 2.7, 5.9], [0.409, 8.557, 10.725], [2.774, 8.664, 6.3], [2.64, 6.227, 7.462], [7.663, 1.2, 9.625], [5.498, 5.743, 5.962], [0.637, 4.063, 10.086], [1.29, 6.825, 5.374], [4.812, 10.078, 5.894], [3.696, 8.598, 10.509], [4.289, 4.822, 10.652], [1.188, 3.238, 12.734], [3.423, 0.754, 10.7], [6.309, 0.128, 6.088], [5.06, 5.32, 7.468], [3.649, 8.207, 13.138], [3.736, 6.095, 11.473], [3.34, 4.656, 9.361], [6.863, 2.955, 7.531], [2.055, 2.389, 6.857], [5.251, 2.098, 9.406], [1.513, 7.629, 11.547], [10.346, 6.828, 7.715], [1.585, 2.335, 8.415], [8.13, 5.674, 8.809], [8.803, 10.107, 14.128], [6.856, 2.243, 12.899], [5.634, 1.578, 12.03], [6.619, 6.899, 5.906], [10.192, 9.828, 13.338], [10.082, 1.793, 10.203], [7.818, 5.876, 11.501], [3.594, 10.123, 8.329], [2.75, 7.057, 6.069], [8.148, 3.596, 10.313], [5.831, 4.953, 10.164], [6.735, 1.602, 14.372], [6.418, 1.572, 5.329], [9.166, 7.465, 5.474], [9.946, 9.252, 11.827], [3.431, 10.082, 6.722], [10.021, 4.987, 5.963], [7.791, 7.989, 6.188], [2.642, 0.963, 6.359], [6.151, 4.342, 5.354], [6.517, 0.387, 7.673], [3.174, 7.619, 11.726], [10.432, 5.552, 12.077], [3.005, 9.91, 9.841], [4.546, 1.921, 10.869], [9.66, 3.036, 7.884], [7.451, 5.046, 10.171], [9.029, 7.041, 8.635], [10.364, 6.546, 6.104], [6.956, 3.012, 5.898], [6.589, 1.735, 8.558], [8.534, 3.008, 5.502], [9.867, 3.431, 6.309], [8.238, 1.763, 12.17], [7.337, 5.425, 13.002], [7.341, 9.453, 5.635], [6.238, 6.956, 23.333], [8.63, 8.705, 21.326], [3.43, -0.045, 23.281], [8.598, 0.978, 15.55], [5.909, 1.706, 21.522], [10.047, -0.048, 21.811], [6.237, -0.044, 23.334], [3.381, 8.707, 21.324], [0.374, 6.99, 17.713], [9.81, 3.378, 19.695], [9.672, 8.821, 17.644], [3.242, 1.712, 19.173], [0.686, 3.432, 17.983], [7.382, 8.705, 22.911], [1.806, 7.019, 19.368], [8.496, 1.692, 19.253], [4.796, 6.956, 21.807], [4.337, 5.255, 17.613], [3.014, 8.65, 19.204], [2.058, 3.475, 19.478], [0.648, 0.603, 13.17], [5.909, 5.205, 21.521], [3.38, 1.707, 21.324], [0.988, -0.048, 23.337], [3.38, 5.209, 21.324], [8.632, 5.513, 14.01], [8.678, 3.457, 23.285], [8.356, 4.993, 19.229], [2.134, 5.203, 22.912], [6.238, 3.457, 23.335], [0.658, 8.704, 21.524], [2.963, 1.41, 14.86], [7.383, 5.205, 22.912], [2.133, 1.703, 22.912], [7.313, 0.094, 19.471], [7.382, 1.705, 22.912], [0.988, 3.454, 23.34], [3.429, 3.456, 23.28], [9.626, 4.938, 17.71], [4.42, 6.967, 19.634], [8.63, 1.707, 21.327], [5.455, 7.069, 17.482], [9.571, 1.723, 17.566], [3.43, 6.956, 23.283], [10.046, 6.953, 21.812], [4.797, 3.457, 21.807], [4.551, 0.019, 19.735], [6.764, 8.369, 18.507], [6.808, 3.865, 12.934], [3.096, 5.282, 19.227], [0.658, 5.204, 21.525], [4.09, 7.095, 15.761], [1.662, 8.676, 17.365], [9.454, 6.911, 19.482], [0.657, 1.704, 21.527], [5.822, -0.278, 18.154], [4.562, 3.45, 19.547], [2.038, -0.083, 19.32], [0.99, 6.953, 23.336], [2.135, 8.702, 22.911], [10.046, 3.453, 21.812], [1.697, 5.256, 17.667], [8.679, 6.956, 23.286], [8.679, -0.046, 23.284], [9.338, 2.58, 14.671], [8.509, 8.827, 19.24], [4.797, -0.043, 21.809], [0.583, -0.035, 17.801], [5.908, 8.706, 21.521], [9.867, -0.005, 19.627], [8.63, 5.208, 21.327], [10.33, 6.411, 15.838], [4.661, 1.464, 17.599], [0.744, 3.593, 15.902], [10.779, 0.461, 15.808], [1.931, 5.952, 14.032], [6.755, 5.609, 18.282], [4.851, 9.87, 15.117], [1.789, 1.728, 17.698], [4.887, 1.379, 15.454], [2.557, 9.254, 15.054], [7.011, 0.64, 16.785], [0.257, 6.656, 13.824], [1.062, 2.008, 14.507], [7.256, 3.217, 19.103], [6.622, 7.569, 15.991], [5.767, 3.748, 17.627], [4.363, 8.848, 17.724], [0.543, 8.647, 14.09], [4.847, 3.394, 15.847], [5.356, 7.909, 14.515], [9.159, 4.403, 15.667], [7.506, 3.762, 16.441], [3.073, 5.004, 15.648]]}, "run_times": ["melt and quench of 2 cells with the learned potential PET-MAD, 64 runs (166 atoms): 1,982 to 6,646 s each on 4 vCPUs (AMD EPYC, Intel Xeon).", "r²SCAN relaxation, 126 runs (166 atoms): 110 to 870 s each on 16 vCPUs (AMD EPYC, Intel Xeon).", "HSE06 single point, 4 runs (166 atoms): 451 to 991 s each on 16 vCPUs (AMD EPYC, Intel Xeon)."]}